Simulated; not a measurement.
{"formula": "MgAu3", "space_group": "P6_3/mmc", "property": "electric field gradients and quadrupole couplings", "method": {"name": "r²SCAN", "program": "dft", "known_error": "These runs use's own PAW data, which differ from the ground state's."}, "notes": ["The gradients are for atoms at rest. Vzz is the tensor's principal value of largest size. A coupling is the size of eQVzz/h, for the isotope's tabulated quadrupole moment Q (Stone, IAEA, INDC(NDS)-0833, 2021).", "Spin–orbit coupling is left out, which can move the gradients at and beside Au. In our tests it moved some heavy elements' by next to nothing, and Bi's in Bi₂Se₃ by over half."], "caution": "Some of these results are doubtful; see the notes after them.", "structure": {"cell": {"a": 5.795, "c": 4.759}, "sites": [["Mg", "2c", "1/3", "2/3", 0.25], ["Au", "6h", 0.8318, 0.6636, 0.25]], "relaxed_in": "r²SCAN", "starting_structure": "a calculated one from the Materials Project"}, "values": {"sites": {"Mg": {"Vzz_1e21_V_per_m2": -0.22, "asymmetry": 0.0, "isotope": "25Mg", "quadrupole_coupling_size_MHz": 1.05, "highest_NQR_line_MHz": 0.314}, "Au": {"Vzz_1e21_V_per_m2": -6.37, "asymmetry": 0.86, "Vzz_axis": "at right angles to c", "isotope": "197Au", "quadrupole_coupling_size_MHz": 84.3, "highest_NQR_line_MHz": 47.0}}}, "ground_state": {"method": "r²SCAN", "program": "dft", "energy_above_hull_meV_per_atom": 6, "magnetic_order": "none"}, "notes_on_the_results": {"notes": ["By Löwdin's projections in the DFT code, Au's d orbitals hold 9.79 electrons, and dxy + dx²−y² − (dxz + dyz)/2 − dz² is +0.01, with z along the axis of Vzz. These counts move charge from anions to cations, so they compare only between sites with like neighbours, and to about 0.03 electron. A positive imbalance makes Vzz more positive, but uneven p orbitals, which aren't counted, often outweigh it.", "The gradient at Au is less sure than the known error says. Those of linear gold(I) were 11 to 38% too small, and those of square-planar gold(III) up to 1.9 mm/s off, most of all where the measured one is near zero.", "At Mg, a coarser mesh of k-points may change the gradient by up to a quarter, or by 0.04 × 10²¹ V/m² where it is small.", "Where the asymmetry is near 1, Vzz's sign and axis say little.", "The remaining notes are on the crystal's structure and ground state.", "The crystal lies 6 meV per atom above another structure of this formula, one from the Materials Project in space group Cmcm."]}, "run_times": {"this_property": ["r²SCAN single point with electric field gradients (8 atoms, 3,332 k-points): 89 s on 4 vCPUs (Intel Xeon).", "r²SCAN single point with electric field gradients on a coarser k-mesh as a check (8 atoms, 1,694 k-points): 33 s on 4 vCPUs (Intel Xeon).", "r²SCAN single point (8 atoms, 810 k-points): 23 s on 4 vCPUs (Intel Xeon).", "Together these used 9.7 vCPU-minutes."]}}